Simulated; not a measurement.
{"formula": "BaLa2In2S7", "space_group": "Pbam", "property": "relaxed structure and ground state", "method": {"name": "SCAN", "program": "VASP 6.6.1", "in_general": "The crystal is relaxed with density functional theory in VASP, a plane-wave PAW code, using SCAN, a meta-GGA functional, with spin. DFT starts from a learned potential's guess (PET-MAD or PET-OMat) where that lies near the starting structure, and from the starting structure too where the guess goes far. A few collinear magnetic orders are tried wherever a moment survives, and the relaxation keeps the starting symmetry unless such an order lowers it. All this is at 0 K, for perfectly ordered crystals, without zero-point energy, spin–orbit coupling, a Hubbard U or long-range dispersion forces. VASP gives the energies, forces and stresses, and our own optimiser moves the atoms and the cell, with the stress corrected for the finite cutoff."}, "values": {"volume_Å3_per_atom": 24.76, "density_g_per_cm3": 4.86, "formation_energy_eV_per_atom": -1.827, "band_gap_eV": 1.74, "least_direct_gap_eV": 1.74, "magnetic_order": "none"}, "structure": {"cell": {"a": 11.658, "b": 12.486, "c": 4.082}, "sites": [["Ba", "2a", 0, 0, 0], ["La", "4g", 0.1197, 0.3548, 0], ["In", "4h", 0.2085, 0.6211, 0.5], ["S", "2d", 0, 0.5, 0.5], ["S", "4g", 0.14, 0.7143, 0], ["S", "4h", 0.0861, 0.1941, 0.5], ["S", "4h", 0.2137, 0.9371, 0.5]], "relaxed_in": "SCAN", "starting_structure": "a calculated one from the Open Quantum Materials Database", "before_relaxation": {"space_group": "Pbam", "cell": {"a": 11.69, "b": 12.489, "c": 4.09}, "sites": [["Ba", "2a", 0, 0, 0], ["La", "4g", 0.1188, 0.3562, 0], ["In", "4h", 0.2098, 0.622, 0.5], ["S", "2d", 0, 0.5, 0.5], ["S", "4g", 0.1402, 0.7166, 0], ["S", "4h", 0.0841, 0.1959, 0.5], ["S", "4h", 0.2139, 0.9366, 0.5]]}}, "notes_on_the_results": {"notes": ["Relaxed BaLa₂In₂S₇: space group Pbam, 24 atoms in the primitive cell, 24.76 Å³ per atom, 4.86 g/cm³", "Neighbours: Ba has 10 S (4 at 3.31, 4 at 3.32 and 2 at 3.92 Å). La has 8 S at 2.89 to 3.31 Å. In has 5 S at 2.47 to 2.86 Å. S1 has 2 In at 2.86 Å and 4 La at 3.07 Å. S2 has 2 In at 2.48 Å (111° apart), 2 La at 3.15 and 3.31 Å and 1 Ba at 3.92 Å. S3 and S4 have 1 In at 2.47 to 2.56 Å, 2 La at 2.89 to 3.00 Å and 2 Ba at 3.31 to 3.32 Å.", "Formation energy: −1.827 eV per atom, from bcc Ba (space group Im-3m), double hcp La (space group P6_3/mmc), tetragonal In (space group I4/mmm) and orthorhombic S₈ (space group Fddd).", "Magnetism: no moments survive from a start with parallel spins.", "Band gap (SCAN): 1.74 eV, direct, at Γ."]}, "run_times": {"this_calculation": ["The learned potential PET-MAD, first guess at the structure, which DFT may not use (24 atoms): 12 s on 4 vCPUs (AMD EPYC).", "VASP, SCAN single point (24 atoms, 12 k-points, spin-polarised, light settings): 31 min on 4 vCPUs (AMD EPYC).", "VASP, SCAN single point (24 atoms, 40 k-points): 24 min on 16 vCPUs (AMD EPYC).", "The learned potential PET-OMat, finite-difference Hessian to precondition DFT's relaxation (24 atoms): 11 s on 4 vCPUs (AMD EPYC).", "VASP, SCAN relaxation (24 atoms, 12 k-points, 4 steps): 19 min on 16 vCPUs (Intel Xeon).", "VASP, SCAN single point with band energies (24 atoms, 20 k-points, bands at 58 k-points): 33 min on 16 vCPUs (AMD EPYC).", "Together these used 22 vCPU-hours."]}}